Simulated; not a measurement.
{"formula": "SrIr3", "space_group": "R-3m", "property": "Mössbauer parameters", "of": {"nucleus": "193Ir"}, "method": {"name": "r²SCAN", "program": "dft", "known_error": "These runs use's own PAW data, which differ from the ground state's."}, "notes": ["Spin–orbit coupling is left out, which can move the gradients at and beside Ir. In our tests it moved some heavy elements' by next to nothing, and Bi's in Bi₂Se₃ by over half."], "structure": {"cell": {"a": 5.436, "c": 26.174}, "sites": [["Sr", "3a", 0, 0, 0], ["Sr", "6c", 0, 0, 0.1412], ["Ir", "3b", 0, 0, 0.5], ["Ir", "6c", 0, 0, 0.3298], ["Ir", "18h", 0.1613, 0.8387, 0.4126]], "relaxed_in": "r²SCAN", "starting_structure": "a calculated one from the Alexandria database"}, "values": {"sites": {"Ir1": {"isomer_shift_mm_per_s": 1.1, "quadrupole_splitting_mm_per_s": -3.48, "Vzz_1e21_V_per_m2": -22.5, "asymmetry": 0, "Vzz_axis": "along c"}, "Ir2": {"isomer_shift_mm_per_s": 0.77, "quadrupole_splitting_mm_per_s": -3.56, "Vzz_1e21_V_per_m2": -23.1, "asymmetry": 0, "Vzz_axis": "along c"}, "Ir3": {"isomer_shift_mm_per_s": 1.13, "quadrupole_splitting_mm_per_s": -2.38, "Vzz_1e21_V_per_m2": -15.4, "asymmetry": 0.1, "Vzz_axis": "at 30° to its shortest bond (to Ir)"}}, "mean_isomer_shift_mm_per_s": 1.04}, "ground_state": {"method": "r²SCAN", "program": "dft", "energy_above_hull_meV_per_atom": 86, "magnetic_order": "none"}, "notes_on_the_results": {"notes": ["The parameters are for atoms at rest. Velocities are for the γ ray of 73 keV. The splitting has the sign of eQVzz, for the ground level's tabulated quadrupole moment Q of +751 mb (Stone, IAEA, INDC(NDS)-0833, 2021). A site's number counts its element's sites in the structure's order.", "By Löwdin's projections in the DFT code, Ir1's d orbitals hold 7.97 electrons, and dxy + dx²−y² − (dxz + dyz)/2 − dz² is +0.28, with z along the axis of Vzz; Ir2's d orbitals hold 7.90 electrons, and dxy + dx²−y² − (dxz + dyz)/2 − dz² is +0.30, with z along the axis of Vzz; Ir3's d orbitals hold 7.91 electrons, and dxy + dx²−y² − (dxz + dyz)/2 − dz² is +0.29, with z along the axis of Vzz. These counts move charge from anions to cations, so they compare only between sites with like neighbours, and to about 0.03 electron. A positive imbalance makes Vzz more positive, but uneven p orbitals, which aren't counted, often outweigh it.", "The isomer shift is against Ir metal, from the density at the nucleus by a straight line that is fitted to the measured shifts of 7 sites. So few sites make the known error itself unsure, and five of them are complex ions, which we calculated in salts of our own choice."]}, "run_times": {"this_property": ["r²SCAN single point with electric field gradients (12 atoms, 864 k-points): 94 s on 4 vCPUs (Intel Xeon).", "r²SCAN single point with electric field gradients on a coarser k-mesh as a check (12 atoms, 500 k-points): 29 s on 4 vCPUs (Intel Xeon).", "r²SCAN single point (12 atoms, 500 k-points): 41 s on 4 vCPUs (Intel Xeon).", "Together these used 11 vCPU-minutes."]}}